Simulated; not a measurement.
{"formula": "Sr2Pt4Sb3As", "space_group": "P-4m2", "property": "Bader charges", "method": {"name": "r²SCAN, with Bader's analysis of the density", "program": "our DFT code", "known_error": "In our tests on over 100 crystals, our DFT code's and VASP's mean charges of an element differed by 0.01 e in the median, and by about 0.3 e at most, in perchlorates, where our DFT code's match a calculation with all the electrons."}, "notes": ["Sites are numbered by element in the order of the structure's list, and are given only where an element's atoms differ by 0.05 e or more.", "A Bader charge is not an oxidation state: in a salt it's usually smaller, and in an alloy it also counts how the atoms share the space.", "Our own script averages the atoms' charges, and gives any maximum of the density on a bond between two like atoms of a non-metal or metalloid to those atoms.", "Electrons between the atoms, as in an electride, count as an atom's unless the density has a maximum there.", "The values leave out spin–orbit coupling."], "values": {"mean_charges_e": {"Sr": 1.45, "Pt": -0.97, "Sb": 0.35, "As": -0.07}, "charges_of_unlike_sites_e": {"Pt1": -0.91, "Pt2": -0.91, "Pt3": -1.03, "Sb1": 0.39, "Sb2": 0.33}, "mean_basin_volumes_Å3": {"Sr": 18.9, "Pt": 25.0, "Sb": 22.7, "As": 20.3}}, "structure": {"cell": {"a": 4.656, "c": 10.427}, "sites": [["Sr", "2g", 0, 0.5, 0.2499], ["Pt", "1a", 0, 0, 0], ["Pt", "1b", 0.5, 0.5, 0], ["Pt", "2g", 0, 0.5, 0.6172], ["Sb", "1c", 0.5, 0.5, 0.5], ["Sb", "2g", 0, 0.5, 0.8699], ["As", "1d", 0, 0, 0.5]], "relaxed_in": "r²SCAN", "starting_structure": "a calculated one from the Alexandria database"}, "ground_state": {"method": "r²SCAN", "program": "our DFT code", "energy_above_hull_meV_per_atom": 26, "magnetic_order": "none"}, "run_times": {"this_property": ["Our DFT code, r²SCAN single point with Bader charges (10 atoms, 384 k-points): 49 s on 4 vCPUs (AMD EPYC)."]}}